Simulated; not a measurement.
{"formula": "Ge3N4", "space_group": "P6_3/m", "property": "point defect", "of": {"defect": "interstitial N"}, "method": {"name": "HSE06 supercell at one k-point, with the atoms held where r²SCAN left them after a search in PBEsol, and corrected for its size", "program": "VASP 6.6.1, with our DFT code for the band gap and the permittivities, and pydefect 0.10.1 for the correction", "known_error": "This sort of defect wasn't checked systematically, but donors' levels deeper than 0.1 eV were 0.3 eV from measured ones on average, and anion vacancies' 0.5 eV."}, "notes": ["Charges from +3 to −3 were calculated, in a supercell of 84 atoms whose images lie 10.1 Å apart. There, at one mean-value k-point, away from Γ, VASP relaxed 20 defect structures with PBEsol, and then, with r²SCAN, the best at each charge that the defect held. A relaxation stops, often at its first step in the second functional, once it is predicted to gain under 4 meV more in the first or 8 meV in the second, and that gain is counted. One that runs out of steps may have up to 50 meV left. The size correction (after Kumagai and Oba) uses a static permittivity of 9.2 to 9.4 by axis.", "The search stops at a charge of +3, though the defect has more electrons to lose. So a level may be missing where the Fermi level is low.", "Each charge's spin was chosen in PBEsol, at a k-point that splits degenerate levels, so a higher one may be the true one. Only its likeliest places were calculated, so a lower one may have been missed. Only the nearest neighbours are listed, so longer bonds may be left out.", "The remaining notes are on the crystal's structure and ground state.", "The gap in r²SCAN is typically 20 to 30% too narrow, by our tests."], "caution": "Some of these results are doubtful; see the notes after them.", "structure": {"cell": {"a": 8.044, "c": 3.08}, "sites": [["Ge", "6h", 0.1714, 0.4063, 0.25], ["N", "2c", "1/3", "2/3", 0.25], ["N", "6h", 0.3306, 0.3028, 0.25]], "relaxed_in": "r²SCAN", "starting_structure": "a calculated one from the Materials Project"}, "values": {"host_band_gap_eV": 3.7, "stable_charges": [3, 1, 0, -1, -3], "further_charges_may_be_stable": true, "transition_levels": [{"charges": "+3/+1", "above_valence_band_eV": 0.8, "below_conduction_band_eV": 2.9}, {"charges": "+1/0", "above_valence_band_eV": 1.85, "below_conduction_band_eV": 1.85}, {"charges": "0/-1", "above_valence_band_eV": 2.18, "below_conduction_band_eV": 1.52}, {"charges": "-1/-3", "above_valence_band_eV": 3.06, "below_conduction_band_eV": 0.65}]}, "ground_state": {"method": "r²SCAN", "program": "our DFT code", "energy_above_hull_meV_per_atom": 0, "magnetic_order": "none"}, "notes_on_the_results": {"notes": ["VASP then ran HSE06 on eight of the defect's structures and on the perfect cell, with the atoms held. Those are the states that were stable in r²SCAN or might become so, and the hybrid hasn't tested any other charge. The valence-band top is the perfect cell's highest level, moved by r²SCAN's step from its k-point to the true top, and the gap of 3.7 eV is HSE06's by our DFT code.", "As the Fermi level rises through the gap, the defect's charge goes from +3 to +1, then 0, then −1, then −3. (+3/+1) lies 0.80 eV above the valence-band top and 2.90 eV below the conduction-band bottom. It takes more than one electron at once (negative U), and there the charge +2 lies 0.11 eV higher. (+1/0) lies 1.85 eV above the valence-band top and 1.85 eV below the conduction-band bottom. (0/−1) lies 2.18 eV above the valence-band top and 1.52 eV below the conduction-band bottom. (−1/−3) lies 3.06 eV above the valence-band top and 0.65 eV below the conduction-band bottom. It takes more than one electron at once (negative U), and there the charge −2 lies 0.40 eV higher.", "Counting from the valence-band top, the study from r²SCAN's energies, in the same gap, has (+3/+1) at 0.84 eV; (+1/0) at 1.77 eV; (0/−1) at 2.08 eV; (−1/−3) at 2.89 eV.", "At a charge of −3, it has 3 Ge at 1.91 to 1.96 Å, and one N atom has moved 0.9 Å away from it. At a charge of −1, it has 1 N at 1.39 Å, and one N atom has moved 1.0 Å away from it. At a charge of 0, with one unpaired electron and 75% of the atoms' spin on two N, it has 1 N at 1.33 Å, and one N atom has moved 0.7 Å away from it. At a charge of +1, it has 1 N at 1.23 Å, and one Ge atom has moved 0.8 Å away from it. At a charge of +3, it has 1 N at 1.12 Å, and 2 Ge atoms have moved 1.1 to 1.2 Å away from it.", "At a charge of +2, HSE06 leaves a force of 1.8 eV/Å, net of any in the perfect cell, on an atom of a localised state that misses being stable by 0.11 eV, so that state might gain up to some tenths of an eV by relaxing.", "HSE06 often makes so wide a gap too narrow, by a few tenths of an eV or, in the widest, by over 2 eV, so levels may lie further from one edge or both than is given, and one just inside the true gap may be missed."]}, "run_times": {"this_property": ["Our DFT code, r²SCAN single point (14 atoms, 72 k-points): 7 s on 4 vCPUs (AMD EPYC).", "Our DFT code, HSE06 single point (14 atoms, 72 k-points): 19 s on 16 vCPUs (AMD EPYC).", "Our DFT code, r²SCAN single point with band energies (14 atoms, 160 k-points, bands at 4 k-points): 11 s on 4 vCPUs (AMD EPYC).", "Our DFT code, r²SCAN DFPT Γ-point phonons, permittivity and Born charges with their ground state (14 atoms, 144 k-points, further k-points of its own for the field's response): 40 s on 16 vCPUs (AMD EPYC).", "pydefect, finite-size charge corrections, 39 runs: 2 to 4 s each on 4 vCPUs (AMD EPYC), summing to 99 s.", "Its runs, timed or not, include those on the perfect crystal, and the semilocal search for the defect's structures."]}}